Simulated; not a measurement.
{"material": "amorphous Ta₀.₇Y₀.₃O₂.₂ on GaN", "family": "amorphous insulators on GaN and silicon carbide", "design": {"channel": "GaN", "host": "Ta", "guest": "Y", "share": 0.3, "nitrogen": 0}, "what": "one periodic stack of partly crystallised Ta₀.₇Y₀.₃O₂.₂ and GaN(0001), with two interfaces", "formula": "Ga120Ta21Y9H18N120O75", "method": "Quenched from the melt with the learned potential PET-MAD, and partly relaxed in r²SCAN with the channel's inner planes held. The barriers use this stack's line-up, HSE06 edges for the channel, and dielectric-dependent PBE0 edges for the vibrating glass. The channel is two mirrored halves, whose backs are capped with hydrogen and face each other across a gap.", "check_against_measurements": {"summary": "Barriers for holes were compared with 18 photoemission values from three groups, mostly of simple oxides on GaN. A change of insulator within one group's values was 0.63 eV off, against 1.03 eV for predicting no change, but among the metal oxides alone it was hardly better than predicting no change. Barriers for electrons failed the same check (1.6 eV off, no better than no change), and oxynitrides, the interface's own dipole and the other properties are unchecked.", "properties": {"barrier for holes": {"bar": "missed, with an error in a change of 0.63 eV, where 0.5 was allowed and predicting no change gives 1.03", "least_change_taken_as_resolved": "0.65 eV"}}, "failed": {"barrier for electrons": "an error in a change of 1.63 eV, against a bar of 0.50 and 1.60 for predicting no change"}}, "known_limit": "Against 12 measured cases on GaN and SiC, ten of this method's conduction edges were within about 0.8 eV, as often high as low. MgO's was about 3 eV too low, and that of an oxide of Al and Ti 1.5 eV too high. So a change in the barrier for electrons between insulators was no better than predicting none.", "caveats": ["By our own rule, a cell is partly crystallised if its cations' strongest Bragg peak is over half a perfect crystal's. Glassy ones have 0.15 to 0.4 of it, and some lie between.", "The hybrid's gaps of these glasses can miss those of real films by about 2 eV either way. Silica's is 9.9 eV against a measured 8.9 (Afanas'ev and Stesmans, 2000), and MgO's barriers on GaN are 2.3 eV for holes and 0.1 for electrons, against a measured 1.2 and 2.8 (Supardan and colleagues, 2019)."], "against_photoemission": "This very pair wasn't compared. In the check's Ta₂O₅ on GaN, the insulator's conduction edge over the channel's valence edge is 0.78 eV above one group's measured value, and the barrier for holes is 0.44 eV above one group's measured value. This design may miss by another amount.", "quench_ps": 13.8, "partly_crystallised": true, "strongest_bragg_peak_of_the_cations": 0.529, "barriers_ev": {"electrons": 1.32, "holes": 1.373}, "r2scan_gap_at_one_k_point_ev": 2.357, "largest_force_left_ev_angstrom": 0.035, "structure_from_learned_potential": {"lattice_angstrom": [[9.567, 5.524, 0.0], [-9.567, 5.524, 0.0], [0.0, 0.0, 44.386]], "sites_fractional": [["Ga", 0.9988, 0.5005, 0.6317], ["Ga", 0.1673, 0.8354, 0.633], ["Ga", 0.0036, 0.0007, 0.6307], ["Ga", 0.1678, 0.3394, 0.6316], ["Ga", 0.3371, 0.6715, 0.634], ["Ga", 0.3377, 0.1718, 0.6303], ["Ga", 0.4963, 0.502, 0.6328], ["Ga", 0.6681, 0.8373, 0.6313], ["Ga", 0.5017, 0.0027, 0.6342], ["Ga", 0.6647, 0.3375, 0.6324], ["Ga", 0.8355, 0.6694, 0.6328], ["Ga", 0.8365, 0.1705, 0.6311], ["N", 0.1667, 0.6683, 0.619], ["N", 0.3349, 0.0008, 0.6185], ["N", 0.168, 0.1706, 0.6181], ["N", 0.3336, 0.5045, 0.6173], ["N", 0.5032, 0.8395, 0.6178], ["N", 0.5032, 0.3401, 0.6163], ["N", 0.6674, 0.6683, 0.619], ["N", 0.8373, 0.0036, 0.617], ["N", 0.6678, 0.1708, 0.619], ["N", 0.8329, 0.5023, 0.6178], ["N", 0.0009, 0.8338, 0.6172], ["N", 0.0, 0.3363, 0.6167], ["Ga", 0.1671, 0.6669, 0.5744], ["Ga", 0.3338, 0.9996, 0.5741], ["Ga", 0.1668, 0.1675, 0.5737], ["Ga", 0.3337, 0.501, 0.5738], ["Ga", 0.5001, 0.8342, 0.5741], ["Ga", 0.501, 0.3349, 0.5732], ["Ga", 0.6667, 0.6664, 0.5743], ["Ga", 0.8338, 0.0004, 0.5734], ["Ga", 0.6664, 0.1671, 0.5743], ["Ga", 0.8331, 0.5002, 0.5739], ["Ga", 0.0001, 0.8329, 0.5735], ["Ga", 0.0, 0.3338, 0.5732], ["N", 0.0, 0.5, 0.5592], ["N", 0.1667, 0.8333, 0.5592], ["N", 0.0, 0.0, 0.5592], ["N", 0.1667, 0.3333, 0.5592], ["N", 0.3333, 0.6667, 0.5592], ["N", 0.3333, 0.1667, 0.5592], ["N", 0.5, 0.5, 0.5592], ["N", 0.6667, 0.8333, 0.5592], ["N", 0.5, 0.0, 0.5592], ["N", 0.6667, 0.3333, 0.5592], ["N", 0.8333, 0.6667, 0.5592], ["N", 0.8333, 0.1667, 0.5592], ["Ga", 0.0, 0.5, 0.5151], ["Ga", 0.1667, 0.8333, 0.5151], ["Ga", 0.0, 0.0, 0.5151], ["Ga", 0.1667, 0.3333, 0.5151], ["Ga", 0.3333, 0.6667, 0.5151], ["Ga", 0.3333, 0.1667, 0.5151], ["Ga", 0.5, 0.5, 0.5151], ["Ga", 0.6667, 0.8333, 0.5151], ["Ga", 0.5, 0.0, 0.5151], ["Ga", 0.6667, 0.3333, 0.5151], ["Ga", 0.8333, 0.6667, 0.5151], ["Ga", 0.8333, 0.1667, 0.5151], ["N", 0.1667, 0.6667, 0.5007], ["N", 0.3333, 1.0, 0.5007], ["N", 0.1667, 0.1667, 0.5007], ["N", 0.3333, 0.5, 0.5007], ["N", 0.5, 0.8333, 0.5007], ["N", 0.5, 0.3333, 0.5007], ["N", 0.6667, 0.6667, 0.5007], ["N", 0.8333, 1.0, 0.5007], ["N", 0.6667, 0.1667, 0.5007], ["N", 0.8333, 0.5, 0.5007], ["N", 0.0, 0.8333, 0.5007], ["N", 1.0, 0.3333, 0.5007], ["Ga", 0.1667, 0.6667, 0.4566], ["Ga", 0.3333, 1.0, 0.4566], ["Ga", 0.1667, 0.1667, 0.4566], ["Ga", 0.3333, 0.5, 0.4566], ["Ga", 0.5, 0.8333, 0.4566], ["Ga", 0.5, 0.3333, 0.4566], ["Ga", 0.6667, 0.6667, 0.4566], ["Ga", 0.8333, 1.0, 0.4566], ["Ga", 0.6667, 0.1667, 0.4566], ["Ga", 0.8333, 0.5, 0.4566], ["Ga", 0.0, 0.8333, 0.4566], ["Ga", 1.0, 0.3333, 0.4566], ["N", 0.0, 0.5, 0.4422], ["N", 0.1667, 0.8333, 0.4422], ["N", 0.0, 0.0, 0.4422], ["N", 0.1667, 0.3333, 0.4422], ["N", 0.3333, 0.6667, 0.4422], ["N", 0.3333, 0.1667, 0.4422], ["N", 0.5, 0.5, 0.4422], ["N", 0.6667, 0.8333, 0.4422], ["N", 0.5, 0.0, 0.4422], ["N", 0.6667, 0.3333, 0.4422], ["N", 0.8333, 0.6667, 0.4422], ["N", 0.8333, 0.1667, 0.4422], ["Ga", 0.0, 0.5, 0.3981], ["Ga", 0.1667, 0.8333, 0.3981], ["Ga", 0.0, 0.0, 0.3981], ["Ga", 0.1667, 0.3333, 0.3981], ["Ga", 0.3333, 0.6667, 0.3981], ["Ga", 0.3333, 0.1667, 0.3981], ["Ga", 0.5, 0.5, 0.3981], ["Ga", 0.6667, 0.8333, 0.3981], ["Ga", 0.5, 0.0, 0.3981], ["Ga", 0.6667, 0.3333, 0.3981], ["Ga", 0.8333, 0.6667, 0.3981], ["Ga", 0.8333, 0.1667, 0.3981], ["N", 0.1667, 0.6667, 0.3837], ["N", 0.3333, 1.0, 0.3837], ["N", 0.1667, 0.1667, 0.3837], ["N", 0.3333, 0.5, 0.3837], ["N", 0.5, 0.8333, 0.3837], ["N", 0.5, 0.3333, 0.3837], ["N", 0.6667, 0.6667, 0.3837], ["N", 0.8333, 1.0, 0.3837], ["N", 0.6667, 0.1667, 0.3837], ["N", 0.8333, 0.5, 0.3837], ["N", 0.0, 0.8333, 0.3837], ["N", 1.0, 0.3333, 0.3837], ["H", 0.3333, 1.0, 0.3607], ["H", 0.1667, 0.1667, 0.3607], ["H", 0.3333, 0.5, 0.3607], ["H", 0.5, 0.8333, 0.3607], ["H", 0.6667, 0.6667, 0.3607], ["H", 0.6667, 0.1667, 0.3607], ["H", 0.8333, 0.5, 0.3607], ["H", 0.0, 0.8333, 0.3607], ["H", 1.0, 0.3333, 0.3607], ["Ga", 0.9995, 0.5, 0.9991], ["Ga", 0.1659, 0.8326, 0.0019], ["Ga", 0.002, 0.998, 0.0012], ["Ga", 0.1678, 0.3308, 0.0005], ["Ga", 0.3344, 0.6668, 0.0004], ["Ga", 0.3326, 0.1649, 0.0017], ["Ga", 0.5002, 0.4999, 0.9988], ["Ga", 0.6678, 0.836, 0.9969], ["Ga", 0.4998, 0.9987, 0.0023], ["Ga", 0.6661, 0.3309, 0.0019], ["Ga", 0.8368, 0.6673, 0.9989], ["Ga", 0.8318, 0.1622, 0.9987], ["N", 0.167, 0.6651, 0.0146], ["N", 0.3328, 0.9994, 0.0157], ["N", 0.1668, 0.1652, 0.0156], ["N", 0.3344, 0.5003, 0.0141], ["N", 0.5025, 0.8324, 0.0145], ["N", 0.4989, 0.3344, 0.0146], ["N", 0.6676, 0.6678, 0.0119], ["N", 0.8341, 0.9974, 0.0137], ["N", 0.6687, 0.1644, 0.0152], ["N", 0.8324, 0.4987, 0.0143], ["N", 0.9997, 0.8312, 0.0156], ["N", 0.999, 0.3313, 0.0126], ["Ga", 0.1668, 0.6662, 0.0585], ["Ga", 0.3332, 1.0, 0.0592], ["Ga", 0.1666, 0.1663, 0.059], ["Ga", 0.3339, 0.5002, 0.0582], ["Ga", 0.5009, 0.833, 0.0583], ["Ga", 0.4998, 0.334, 0.0586], ["Ga", 0.6671, 0.6673, 0.0572], ["Ga", 0.8329, 0.9993, 0.0579], ["Ga", 0.6675, 0.1663, 0.0588], ["Ga", 0.8337, 0.5005, 0.0582], ["Ga", 0.9997, 0.8329, 0.0589], ["Ga", 0.9995, 0.3329, 0.0576], ["N", 0.0, 0.5, 0.0729], ["N", 0.1667, 0.8333, 0.0729], ["N", 0.0, 0.0, 0.0729], ["N", 0.1667, 0.3333, 0.0729], ["N", 0.3333, 0.6667, 0.0729], ["N", 0.3333, 0.1667, 0.0729], ["N", 0.5, 0.5, 0.0729], ["N", 0.6667, 0.8333, 0.0729], ["N", 0.5, 0.0, 0.0729], ["N", 0.6667, 0.3333, 0.0729], ["N", 0.8333, 0.6667, 0.0729], ["N", 0.8333, 0.1667, 0.0729], ["Ga", 0.0, 0.5, 0.117], ["Ga", 0.1667, 0.8333, 0.117], ["Ga", 0.0, 0.0, 0.117], ["Ga", 0.1667, 0.3333, 0.117], ["Ga", 0.3333, 0.6667, 0.117], ["Ga", 0.3333, 0.1667, 0.117], ["Ga", 0.5, 0.5, 0.117], ["Ga", 0.6667, 0.8333, 0.117], ["Ga", 0.5, 0.0, 0.117], ["Ga", 0.6667, 0.3333, 0.117], ["Ga", 0.8333, 0.6667, 0.117], ["Ga", 0.8333, 0.1667, 0.117], ["N", 0.1667, 0.6667, 0.1315], ["N", 0.3333, 1.0, 0.1315], ["N", 0.1667, 0.1667, 0.1315], ["N", 0.3333, 0.5, 0.1315], ["N", 0.5, 0.8333, 0.1315], ["N", 0.5, 0.3333, 0.1315], ["N", 0.6667, 0.6667, 0.1315], ["N", 0.8333, 1.0, 0.1315], ["N", 0.6667, 0.1667, 0.1315], ["N", 0.8333, 0.5, 0.1315], ["N", 0.0, 0.8333, 0.1315], ["N", 1.0, 0.3333, 0.1315], ["Ga", 0.1667, 0.6667, 0.1755], ["Ga", 0.3333, 1.0, 0.1755], ["Ga", 0.1667, 0.1667, 0.1755], ["Ga", 0.3333, 0.5, 0.1755], ["Ga", 0.5, 0.8333, 0.1755], ["Ga", 0.5, 0.3333, 0.1755], ["Ga", 0.6667, 0.6667, 0.1755], ["Ga", 0.8333, 1.0, 0.1755], ["Ga", 0.6667, 0.1667, 0.1755], ["Ga", 0.8333, 0.5, 0.1755], ["Ga", 0.0, 0.8333, 0.1755], ["Ga", 1.0, 0.3333, 0.1755], ["N", 0.0, 0.5, 0.19], ["N", 0.1667, 0.8333, 0.19], ["N", 0.0, 0.0, 0.19], ["N", 0.1667, 0.3333, 0.19], ["N", 0.3333, 0.6667, 0.19], ["N", 0.3333, 0.1667, 0.19], ["N", 0.5, 0.5, 0.19], ["N", 0.6667, 0.8333, 0.19], ["N", 0.5, 0.0, 0.19], ["N", 0.6667, 0.3333, 0.19], ["N", 0.8333, 0.6667, 0.19], ["N", 0.8333, 0.1667, 0.19], ["Ga", 0.0, 0.5, 0.2341], ["Ga", 0.1667, 0.8333, 0.2341], ["Ga", 0.0, 0.0, 0.2341], ["Ga", 0.1667, 0.3333, 0.2341], ["Ga", 0.3333, 0.6667, 0.2341], ["Ga", 0.3333, 0.1667, 0.2341], ["Ga", 0.5, 0.5, 0.2341], ["Ga", 0.6667, 0.8333, 0.2341], ["Ga", 0.5, 0.0, 0.2341], ["Ga", 0.6667, 0.3333, 0.2341], ["Ga", 0.8333, 0.6667, 0.2341], ["Ga", 0.8333, 0.1667, 0.2341], ["N", 0.1667, 0.6667, 0.2485], ["N", 0.3333, 1.0, 0.2485], ["N", 0.1667, 0.1667, 0.2485], ["N", 0.3333, 0.5, 0.2485], ["N", 0.5, 0.8333, 0.2485], ["N", 0.5, 0.3333, 0.2485], ["N", 0.6667, 0.6667, 0.2485], ["N", 0.8333, 1.0, 0.2485], ["N", 0.6667, 0.1667, 0.2485], ["N", 0.8333, 0.5, 0.2485], ["N", 0.0, 0.8333, 0.2485], ["N", 1.0, 0.3333, 0.2485], ["H", 0.3333, 1.0, 0.2715], ["H", 0.1667, 0.1667, 0.2715], ["H", 0.3333, 0.5, 0.2715], ["H", 0.5, 0.8333, 0.2715], ["H", 0.6667, 0.6667, 0.2715], ["H", 0.6667, 0.1667, 0.2715], ["H", 0.8333, 0.5, 0.2715], ["H", 0.0, 0.8333, 0.2715], ["H", 1.0, 0.3333, 0.2715], ["Ta", 0.3479, 0.1959, 0.8252], ["O", 0.8615, 0.6661, 0.6748], ["O", 0.2781, 0.6349, 0.7765], ["O", 0.1496, 0.3634, 0.672], ["O", 0.8686, 0.0923, 0.8981], ["Ta", 0.0246, 0.3497, 0.7017], ["O", 0.6312, 0.9915, 0.851], ["O", 0.6382, 0.129, 0.9121], ["O", 0.9074, 0.482, 0.7995], ["Ta", 0.5401, 0.0039, 0.7164], ["O", 0.0433, 0.4071, 0.8784], ["O", 0.9862, 0.0446, 0.7836], ["O", 0.2845, 0.1183, 0.7879], ["O", 0.1029, 0.4175, 0.8194], ["Y", 0.3788, 0.6297, 0.7148], ["O", 0.9397, 0.9223, 0.8561], ["O", 0.4294, 0.4639, 0.731], ["O", 0.477, 0.9926, 0.9608], ["O", 0.1544, 0.49, 0.7244], ["O", 0.7543, 0.5969, 0.8362], ["O", 0.7759, 0.7136, 0.7752], ["O", 0.1454, 0.922, 0.7345], ["O", 0.5212, 0.0274, 0.6758], ["Ta", 0.5925, 0.5567, 0.7553], ["O", 0.6722, 0.7882, 0.8329], ["O", 0.807, 0.1236, 0.9578], ["O", 0.1694, 0.6956, 0.9124], ["O", 0.6344, 0.291, 0.9618], ["Y", 0.093, 0.2474, 0.8791], ["Ta", 0.018, 0.8317, 0.7025], ["Y", 0.7267, 0.2867, 0.7734], ["Ta", 0.5128, 0.1616, 0.9345], ["O", 0.4871, 0.8491, 0.9117], ["Ta", 0.5577, 0.5911, 0.8393], ["O", 0.3779, 0.5776, 0.8376], ["Y", 0.2187, 0.8109, 0.7697], ["O", 0.8417, 0.5288, 0.9053], ["O", 0.7093, 0.9985, 0.7242], ["Ta", 0.8503, 0.6177, 0.8003], ["O", 0.0293, 0.6384, 0.8526], ["Ta", 0.9783, 0.6405, 0.9315], ["O", 0.3624, 0.6992, 0.6734], ["Ta", 0.0171, 0.2067, 0.8033], ["O", 0.9216, 0.1412, 0.8413], ["O", 0.3865, 0.8472, 0.7331], ["Ta", 0.7122, 0.0092, 0.9254], ["O", 0.9594, 0.4667, 0.6735], ["Ta", 0.7869, 0.9484, 0.8609], ["O", 0.4727, 0.4916, 0.6743], ["Ta", 0.3285, 0.8187, 0.9334], ["Y", 0.5221, 0.6682, 0.9215], ["O", 0.1934, 0.3244, 0.778], ["O", 0.0419, 0.8402, 0.9068], ["O", 0.6648, 0.4832, 0.7218], ["O", 0.2005, 0.2354, 0.8348], ["Ta", 0.5308, 0.0, 0.8176], ["Ta", 0.9734, 0.4551, 0.8458], ["O", 0.9585, 0.6565, 0.7247], ["Y", 0.6637, 0.4186, 0.8765], ["O", 0.9984, 0.521, 0.9582], ["O", 0.1474, 0.8447, 0.6743], ["Ta", 0.3354, 0.3327, 0.9339], ["Y", 0.7647, 0.9065, 0.7656], ["O", 0.0061, 0.1823, 0.7202], ["O", 0.4786, 0.5281, 0.7923], ["O", 0.8641, 0.1684, 0.6729], ["O", 0.1736, 0.8401, 0.9596], ["O", 0.87, 0.6802, 0.9583], ["O", 0.489, 0.2954, 0.9108], ["O", 0.8923, 0.8994, 0.724], ["O", 0.8555, 0.3657, 0.7245], ["O", 0.5805, 0.5814, 0.8802], ["O", 0.3358, 0.1584, 0.9589], ["O", 0.7028, 0.8487, 0.8971], ["O", 0.7046, 0.8698, 0.6721], ["O", 0.5742, 0.1562, 0.738], ["O", 0.0356, 0.7764, 0.8007], ["O", 0.7841, 0.3485, 0.8522], ["O", 0.0331, 0.9933, 0.9606], ["O", 0.9956, 0.9791, 0.6733], ["Ta", 0.8305, 0.4951, 0.7006], ["O", 0.1993, 0.319, 0.9604], ["O", 0.4872, 0.4922, 0.9558], ["Y", 0.0916, 0.8554, 0.8529], ["O", 0.4967, 0.3805, 0.8391], ["O", 0.3426, 0.874, 0.8106], ["O", 0.3685, 0.2198, 0.7265], ["Ta", 0.2842, 0.5031, 0.799], ["Ta", 0.1533, 0.9889, 0.9325], ["O", 0.66, 0.3662, 0.6747], ["O", 0.5891, 0.7204, 0.7433], ["O", 0.8822, 0.2228, 0.7837], ["Ta", 0.4787, 0.3474, 0.6975], ["O", 0.5461, 0.1749, 0.8114], ["O", 0.6255, 0.9832, 0.7857], ["O", 0.3322, 0.9953, 0.9167], ["O", 0.3468, 0.6873, 0.9587], ["O", 0.3724, 0.2069, 0.6698], ["Ta", 0.8507, 0.0065, 0.6944], ["O", 0.681, 0.4606, 0.7784], ["Y", 0.1734, 0.1355, 0.7479], ["O", 0.1891, 0.1548, 0.9106], ["O", 0.2958, 0.0502, 0.8512], ["O", 0.6597, 0.8449, 0.9547], ["O", 0.3175, 0.4388, 0.9048]]}, "structure_after_r2scan": {"lattice_angstrom": [[9.567, 5.524, 0.0], [-9.567, 5.524, 0.0], [0.0, 0.0, 44.386]], "sites_fractional": [["Ga", 0.9979, 0.4989, 0.6316], ["Ga", 0.1667, 0.8345, 0.6331], ["Ga", 0.0026, 0.9993, 0.6308], ["Ga", 0.167, 0.3387, 0.6317], ["Ga", 0.3368, 0.6708, 0.6337], ["Ga", 0.3362, 0.1705, 0.6301], ["Ga", 0.4957, 0.5008, 0.6329], ["Ga", 0.6674, 0.836, 0.6311], ["Ga", 0.501, 0.0013, 0.634], ["Ga", 0.6637, 0.3358, 0.6322], ["Ga", 0.8348, 0.6678, 0.6327], ["Ga", 0.8359, 0.1688, 0.631], ["N", 0.1659, 0.6672, 0.619], ["N", 0.3343, 0.0, 0.6185], ["N", 0.1667, 0.1696, 0.6181], ["N", 0.3332, 0.5033, 0.6174], ["N", 0.503, 0.8387, 0.6176], ["N", 0.5023, 0.3389, 0.6165], ["N", 0.6668, 0.667, 0.619], ["N", 0.837, 0.0026, 0.6169], ["N", 0.6674, 0.1696, 0.619], ["N", 0.8321, 0.5008, 0.6178], ["N", 0.0003, 0.8326, 0.6173], ["N", 0.9994, 0.3353, 0.6167], ["Ga", 0.1669, 0.6668, 0.5745], ["Ga", 0.3337, 0.9994, 0.5741], ["Ga", 0.1665, 0.1675, 0.5737], ["Ga", 0.3336, 0.5008, 0.5739], ["Ga", 0.5001, 0.8342, 0.574], ["Ga", 0.5009, 0.3349, 0.5733], ["Ga", 0.6666, 0.6662, 0.5743], ["Ga", 0.8339, 0.0004, 0.5733], ["Ga", 0.6663, 0.1669, 0.5743], ["Ga", 0.8331, 0.5001, 0.5738], ["Ga", 0.0, 0.8328, 0.5736], ["Ga", 0.0001, 0.3337, 0.5733], ["N", 0.0, 0.5, 0.5592], ["N", 0.1667, 0.8333, 0.5592], ["N", 0.0, 0.0, 0.5592], ["N", 0.1667, 0.3333, 0.5592], ["N", 0.3333, 0.6667, 0.5592], ["N", 0.3333, 0.1667, 0.5592], ["N", 0.5, 0.5, 0.5592], ["N", 0.6667, 0.8333, 0.5592], ["N", 0.5, 0.0, 0.5592], ["N", 0.6667, 0.3333, 0.5592], ["N", 0.8333, 0.6667, 0.5592], ["N", 0.8333, 0.1667, 0.5592], ["Ga", 0.0, 0.5, 0.5151], ["Ga", 0.1667, 0.8333, 0.5151], ["Ga", 0.0, 0.0, 0.5151], ["Ga", 0.1667, 0.3333, 0.5151], ["Ga", 0.3333, 0.6667, 0.5151], ["Ga", 0.3333, 0.1667, 0.5151], ["Ga", 0.5, 0.5, 0.5151], ["Ga", 0.6667, 0.8333, 0.5151], ["Ga", 0.5, 0.0, 0.5151], ["Ga", 0.6667, 0.3333, 0.5151], ["Ga", 0.8333, 0.6667, 0.5151], ["Ga", 0.8333, 0.1667, 0.5151], ["N", 0.1667, 0.6667, 0.5007], ["N", 0.3333, 1.0, 0.5007], ["N", 0.1667, 0.1667, 0.5007], ["N", 0.3333, 0.5, 0.5007], ["N", 0.5, 0.8333, 0.5007], ["N", 0.5, 0.3333, 0.5007], ["N", 0.6667, 0.6667, 0.5007], ["N", 0.8333, 1.0, 0.5007], ["N", 0.6667, 0.1667, 0.5007], ["N", 0.8333, 0.5, 0.5007], ["N", 0.0, 0.8333, 0.5007], ["N", 1.0, 0.3333, 0.5007], ["Ga", 0.1667, 0.6667, 0.4566], ["Ga", 0.3333, 1.0, 0.4566], ["Ga", 0.1667, 0.1667, 0.4566], ["Ga", 0.3333, 0.5, 0.4566], ["Ga", 0.5, 0.8333, 0.4566], ["Ga", 0.5, 0.3333, 0.4566], ["Ga", 0.6667, 0.6667, 0.4566], ["Ga", 0.8333, 1.0, 0.4566], ["Ga", 0.6667, 0.1667, 0.4566], ["Ga", 0.8333, 0.5, 0.4566], ["Ga", 0.0, 0.8333, 0.4566], ["Ga", 1.0, 0.3333, 0.4566], ["N", 0.0, 0.5, 0.4422], ["N", 0.1667, 0.8333, 0.4422], ["N", 0.0, 0.0, 0.4422], ["N", 0.1667, 0.3333, 0.4422], ["N", 0.3333, 0.6667, 0.4422], ["N", 0.3333, 0.1667, 0.4422], ["N", 0.5, 0.5, 0.4422], ["N", 0.6667, 0.8333, 0.4422], ["N", 0.5, 0.0, 0.4422], ["N", 0.6667, 0.3333, 0.4422], ["N", 0.8333, 0.6667, 0.4422], ["N", 0.8333, 0.1667, 0.4422], ["Ga", 0.0, 0.5, 0.3981], ["Ga", 0.1667, 0.8333, 0.3981], ["Ga", 0.0, 0.0, 0.3981], ["Ga", 0.1667, 0.3333, 0.3981], ["Ga", 0.3333, 0.6667, 0.3981], ["Ga", 0.3333, 0.1667, 0.3981], ["Ga", 0.5, 0.5, 0.3981], ["Ga", 0.6667, 0.8333, 0.3981], ["Ga", 0.5, 0.0, 0.3981], ["Ga", 0.6667, 0.3333, 0.3981], ["Ga", 0.8333, 0.6667, 0.3981], ["Ga", 0.8333, 0.1667, 0.3981], ["N", 0.1667, 0.6667, 0.3837], ["N", 0.3333, 1.0, 0.3837], ["N", 0.1667, 0.1667, 0.3837], ["N", 0.3333, 0.5, 0.3837], ["N", 0.5, 0.8333, 0.3837], ["N", 0.5, 0.3333, 0.3837], ["N", 0.6667, 0.6667, 0.3837], ["N", 0.8333, 1.0, 0.3837], ["N", 0.6667, 0.1667, 0.3837], ["N", 0.8333, 0.5, 0.3837], ["N", 0.0, 0.8333, 0.3837], ["N", 1.0, 0.3333, 0.3837], ["H", 0.3333, 1.0, 0.3607], ["H", 0.1667, 0.1667, 0.3607], ["H", 0.3333, 0.5, 0.3607], ["H", 0.5, 0.8333, 0.3607], ["H", 0.6667, 0.6667, 0.3607], ["H", 0.6667, 0.1667, 0.3607], ["H", 0.8333, 0.5, 0.3607], ["H", 0.0, 0.8333, 0.3607], ["H", 1.0, 0.3333, 0.3607], ["Ga", 0.9985, 0.4991, 0.999], ["Ga", 0.1651, 0.8317, 0.0019], ["Ga", 0.0012, 0.9971, 0.0012], ["Ga", 0.167, 0.3299, 0.0004], ["Ga", 0.3334, 0.6659, 0.0004], ["Ga", 0.3314, 0.1638, 0.0016], ["Ga", 0.4992, 0.4986, 0.9987], ["Ga", 0.6666, 0.8347, 0.9968], ["Ga", 0.4986, 0.9976, 0.0022], ["Ga", 0.6652, 0.3297, 0.0017], ["Ga", 0.8358, 0.6665, 0.999], ["Ga", 0.8304, 0.1608, 0.9985], ["N", 0.166, 0.6643, 0.0145], ["N", 0.332, 0.9986, 0.0157], ["N", 0.1661, 0.1644, 0.0156], ["N", 0.3337, 0.4995, 0.014], ["N", 0.5017, 0.8317, 0.0145], ["N", 0.4981, 0.3333, 0.0145], ["N", 0.6666, 0.6667, 0.012], ["N", 0.8332, 0.9964, 0.0136], ["N", 0.6677, 0.1633, 0.0151], ["N", 0.8315, 0.4978, 0.0142], ["N", 0.9991, 0.8303, 0.0156], ["N", 0.9981, 0.3302, 0.0125], ["Ga", 0.1666, 0.6662, 0.0584], ["Ga", 0.333, 0.9999, 0.0592], ["Ga", 0.1665, 0.1663, 0.059], ["Ga", 0.3337, 0.5001, 0.0582], ["Ga", 0.5008, 0.8329, 0.0583], ["Ga", 0.4996, 0.3339, 0.0585], ["Ga", 0.6668, 0.6672, 0.0572], ["Ga", 0.8328, 0.9991, 0.0578], ["Ga", 0.6673, 0.1662, 0.0587], ["Ga", 0.8335, 0.5004, 0.0582], ["Ga", 0.9996, 0.8328, 0.0589], ["Ga", 0.9993, 0.3328, 0.0576], ["N", 0.0, 0.5, 0.0729], ["N", 0.1667, 0.8333, 0.0729], ["N", 0.0, 0.0, 0.0729], ["N", 0.1667, 0.3333, 0.0729], ["N", 0.3333, 0.6667, 0.0729], ["N", 0.3333, 0.1667, 0.0729], ["N", 0.5, 0.5, 0.0729], ["N", 0.6667, 0.8333, 0.0729], ["N", 0.5, 0.0, 0.0729], ["N", 0.6667, 0.3333, 0.0729], ["N", 0.8333, 0.6667, 0.0729], ["N", 0.8333, 0.1667, 0.0729], ["Ga", 0.0, 0.5, 0.117], ["Ga", 0.1667, 0.8333, 0.117], ["Ga", 0.0, 0.0, 0.117], ["Ga", 0.1667, 0.3333, 0.117], ["Ga", 0.3333, 0.6667, 0.117], ["Ga", 0.3333, 0.1667, 0.117], ["Ga", 0.5, 0.5, 0.117], ["Ga", 0.6667, 0.8333, 0.117], ["Ga", 0.5, 0.0, 0.117], ["Ga", 0.6667, 0.3333, 0.117], ["Ga", 0.8333, 0.6667, 0.117], ["Ga", 0.8333, 0.1667, 0.117], ["N", 0.1667, 0.6667, 0.1315], ["N", 0.3333, 1.0, 0.1315], ["N", 0.1667, 0.1667, 0.1315], ["N", 0.3333, 0.5, 0.1315], ["N", 0.5, 0.8333, 0.1315], ["N", 0.5, 0.3333, 0.1315], ["N", 0.6667, 0.6667, 0.1315], ["N", 0.8333, 1.0, 0.1315], ["N", 0.6667, 0.1667, 0.1315], ["N", 0.8333, 0.5, 0.1315], ["N", 0.0, 0.8333, 0.1315], ["N", 1.0, 0.3333, 0.1315], ["Ga", 0.1667, 0.6667, 0.1755], ["Ga", 0.3333, 1.0, 0.1755], ["Ga", 0.1667, 0.1667, 0.1755], ["Ga", 0.3333, 0.5, 0.1755], ["Ga", 0.5, 0.8333, 0.1755], ["Ga", 0.5, 0.3333, 0.1755], ["Ga", 0.6667, 0.6667, 0.1755], ["Ga", 0.8333, 1.0, 0.1755], ["Ga", 0.6667, 0.1667, 0.1755], ["Ga", 0.8333, 0.5, 0.1755], ["Ga", 0.0, 0.8333, 0.1755], ["Ga", 1.0, 0.3333, 0.1755], ["N", 0.0, 0.5, 0.19], ["N", 0.1667, 0.8333, 0.19], ["N", 0.0, 0.0, 0.19], ["N", 0.1667, 0.3333, 0.19], ["N", 0.3333, 0.6667, 0.19], ["N", 0.3333, 0.1667, 0.19], ["N", 0.5, 0.5, 0.19], ["N", 0.6667, 0.8333, 0.19], ["N", 0.5, 0.0, 0.19], ["N", 0.6667, 0.3333, 0.19], ["N", 0.8333, 0.6667, 0.19], ["N", 0.8333, 0.1667, 0.19], ["Ga", 0.0, 0.5, 0.2341], ["Ga", 0.1667, 0.8333, 0.2341], ["Ga", 0.0, 0.0, 0.2341], ["Ga", 0.1667, 0.3333, 0.2341], ["Ga", 0.3333, 0.6667, 0.2341], ["Ga", 0.3333, 0.1667, 0.2341], ["Ga", 0.5, 0.5, 0.2341], ["Ga", 0.6667, 0.8333, 0.2341], ["Ga", 0.5, 0.0, 0.2341], ["Ga", 0.6667, 0.3333, 0.2341], ["Ga", 0.8333, 0.6667, 0.2341], ["Ga", 0.8333, 0.1667, 0.2341], ["N", 0.1667, 0.6667, 0.2485], ["N", 0.3333, 1.0, 0.2485], ["N", 0.1667, 0.1667, 0.2485], ["N", 0.3333, 0.5, 0.2485], ["N", 0.5, 0.8333, 0.2485], ["N", 0.5, 0.3333, 0.2485], ["N", 0.6667, 0.6667, 0.2485], ["N", 0.8333, 1.0, 0.2485], ["N", 0.6667, 0.1667, 0.2485], ["N", 0.8333, 0.5, 0.2485], ["N", 0.0, 0.8333, 0.2485], ["N", 1.0, 0.3333, 0.2485], ["H", 0.3333, 1.0, 0.2715], ["H", 0.1667, 0.1667, 0.2715], ["H", 0.3333, 0.5, 0.2715], ["H", 0.5, 0.8333, 0.2715], ["H", 0.6667, 0.6667, 0.2715], ["H", 0.6667, 0.1667, 0.2715], ["H", 0.8333, 0.5, 0.2715], ["H", 0.0, 0.8333, 0.2715], ["H", 1.0, 0.3333, 0.2715], ["Ta", 0.3404, 0.1878, 0.8255], ["O", 0.8586, 0.6613, 0.6747], ["O", 0.2703, 0.626, 0.7773], ["O", 0.1487, 0.3635, 0.6721], ["O", 0.8646, 0.086, 0.8978], ["Ta", 0.0207, 0.3454, 0.7018], ["O", 0.6272, 0.9833, 0.8507], ["O", 0.6342, 0.1243, 0.912], ["O", 0.8969, 0.4681, 0.7997], ["Ta", 0.5352, 0.9943, 0.7161], ["O", 0.0378, 0.4014, 0.8782], ["O", 0.9817, 0.0346, 0.7835], ["O", 0.2814, 0.1132, 0.788], ["O", 0.0922, 0.4055, 0.8192], ["Y", 0.3743, 0.6202, 0.7136], ["O", 0.9296, 0.9079, 0.8551], ["O", 0.4221, 0.4533, 0.7309], ["O", 0.4723, 0.989, 0.9609], ["O", 0.1503, 0.4865, 0.7245], ["O", 0.7437, 0.5857, 0.8355], ["O", 0.7688, 0.7039, 0.7752], ["O", 0.143, 0.9157, 0.7345], ["O", 0.5198, 0.0217, 0.6756], ["Ta", 0.5851, 0.5479, 0.7552], ["O", 0.6625, 0.7779, 0.8332], ["O", 0.8028, 0.1199, 0.9577], ["O", 0.1653, 0.6919, 0.9121], ["O", 0.6319, 0.2874, 0.9618], ["Y", 0.0893, 0.2438, 0.879], ["Ta", 0.0153, 0.8266, 0.7025], ["Y", 0.7194, 0.2769, 0.773], ["Ta", 0.5099, 0.1573, 0.9347], ["O", 0.4835, 0.8456, 0.9119], ["Ta", 0.549, 0.5819, 0.8394], ["O", 0.3674, 0.5639, 0.8379], ["Y", 0.2139, 0.801, 0.7693], ["O", 0.8365, 0.5247, 0.9058], ["O", 0.7056, 0.9911, 0.724], ["Ta", 0.8419, 0.6069, 0.8], ["O", 0.0157, 0.6265, 0.8522], ["Ta", 0.9738, 0.6374, 0.9316], ["O", 0.3635, 0.699, 0.6731], ["Ta", 0.0087, 0.1958, 0.8028], ["O", 0.9167, 0.1319, 0.8413], ["O", 0.3818, 0.8372, 0.7327], ["Ta", 0.709, 0.0047, 0.9253], ["O", 0.9563, 0.4627, 0.6733], ["Ta", 0.781, 0.9405, 0.8607], ["O", 0.4712, 0.489, 0.6745], ["Ta", 0.3236, 0.8147, 0.9332], ["Y", 0.5179, 0.6636, 0.9214], ["O", 0.1848, 0.3144, 0.7778], ["O", 0.0372, 0.836, 0.907], ["O", 0.6615, 0.4792, 0.7216], ["O", 0.1943, 0.2278, 0.8347], ["Ta", 0.5233, 0.9879, 0.8172], ["Ta", 0.9632, 0.444, 0.8456], ["O", 0.9556, 0.6508, 0.7245], ["Y", 0.6588, 0.4135, 0.8767], ["O", 0.9952, 0.5183, 0.9582], ["O", 0.1447, 0.8396, 0.6743], ["Ta", 0.3319, 0.3284, 0.9339], ["Y", 0.7593, 0.8977, 0.7653], ["O", 0.0039, 0.178, 0.72], ["O", 0.4712, 0.5199, 0.7922], ["O", 0.864, 0.1649, 0.6727], ["O", 0.1706, 0.8371, 0.9596], ["O", 0.8663, 0.6778, 0.9584], ["O", 0.4848, 0.2909, 0.9111], ["O", 0.89, 0.8935, 0.7238], ["O", 0.8524, 0.36, 0.724], ["O", 0.5747, 0.5747, 0.8803], ["O", 0.3325, 0.1552, 0.9589], ["O", 0.6987, 0.8429, 0.8973], ["O", 0.7049, 0.8671, 0.6717], ["O", 0.5692, 0.1467, 0.7375], ["O", 0.0286, 0.7641, 0.8001], ["O", 0.7754, 0.3366, 0.8531], ["O", 0.0302, 0.9907, 0.9606], ["O", 0.9944, 0.9754, 0.6734], ["Ta", 0.8269, 0.4905, 0.7003], ["O", 0.1963, 0.3161, 0.9603], ["O", 0.4844, 0.488, 0.9558], ["Y", 0.0842, 0.8453, 0.8519], ["O", 0.4896, 0.3701, 0.8396], ["O", 0.3335, 0.8656, 0.8109], ["O", 0.3689, 0.2131, 0.7267], ["Ta", 0.2756, 0.4927, 0.7992], ["Ta", 0.1494, 0.985, 0.9324], ["O", 0.6556, 0.361, 0.6746], ["O", 0.584, 0.7115, 0.7425], ["O", 0.8693, 0.2045, 0.7832], ["Ta", 0.4748, 0.3416, 0.6973], ["O", 0.5442, 0.1641, 0.8104], ["O", 0.6113, 0.963, 0.7852], ["O", 0.3288, 0.9915, 0.9166], ["O", 0.3416, 0.6843, 0.9588], ["O", 0.3641, 0.2031, 0.6698], ["Ta", 0.849, 0.0027, 0.6945], ["O", 0.6744, 0.4516, 0.7779], ["Y", 0.1718, 0.1288, 0.7479], ["O", 0.1854, 0.1506, 0.9105], ["O", 0.2884, 0.0414, 0.8512], ["O", 0.6562, 0.8402, 0.9547], ["O", 0.3136, 0.4344, 0.9049]]}, "definitions": "The barrier for holes is the channel's valence edge less the insulator's, and that for electrons is the insulator's conduction edge less the channel's. By our own rule, the glass's valence edge passes over one filled level for every 20 anions, which in oxides usually puts it 0.2 to 0.7 eV under the highest, and with nitrogen can put it further. Its conduction edge passes over up to as many empty levels that are spread over fewer than ten atoms.", "run_times": ["r²SCAN and HSE06 on the channel's crystal (4 atoms): 11 s on 16 vCPUs (Intel Xeon).", "melt, quench and vibrations of the glass with PET-MAD, 6 runs (96 atoms): 1,650 to 1,811 s each on 4 vCPUs (AMD EPYC).", "r²SCAN relaxation of the glass in the DFT code, 6 runs (96 atoms): 253 to 549 s each on 16 vCPUs (AMD EPYC, Intel Xeon).", "levels of the glass in the DFT code, once with HSE06 and twice with dielectric-dependent PBE0, 6 runs (96 atoms): 205 to 773 s each on 16 vCPUs (AMD EPYC, Intel Xeon).", "melt and quench of the insulator on the channel with PET-MAD, 10 runs (273 atoms): 697 to 4,162 s each on 16 vCPUs (AMD EPYC, Intel Xeon).", "r²SCAN relaxation of the stack in the DFT code, 10 runs (363 atoms): 360 to 824 s each on 16 vCPUs (AMD EPYC, Intel Xeon)."]}